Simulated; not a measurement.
{"formula": "MnPd3Ga2", "space_group": "P2/m", "property": "Bader charges", "method": {"name": "r²SCAN, with Bader's analysis of the density", "program": "our DFT code", "known_error": "In our tests on over 100 crystals, our DFT code's and VASP's mean charges of an element differed by 0.01 e in the median, and by about 0.3 e at most, in perchlorates, where our DFT code's match a calculation with all the electrons."}, "notes": ["Sites are numbered by element in the order of the structure's list, and are given only where an element's atoms differ by 0.05 e or more.", "A Bader charge is not an oxidation state: in a salt it's usually smaller, and in an alloy it also counts how the atoms share the space.", "Our own script averages the atoms' charges, and gives any maximum of the density on a bond between two like atoms of a non-metal or metalloid to those atoms.", "Electrons between the atoms, as in an electride, count as an atom's unless the density has a maximum there.", "The remaining notes are on the crystal's structure and ground state.", "r²SCAN can give a metal moments that are too large, or that the real one lacks, and can choose the wrong order."], "values": {"mean_charges_e": {"Mn": 0.86, "Pd": -0.65, "Ga": 0.54}, "charges_of_unlike_sites_e": {"Pd1": -0.59, "Pd2": -0.68, "Ga1": 0.51, "Ga2": 0.62, "Ga3": 0.52}, "mean_basin_volumes_Å3": {"Mn": 11.3, "Pd": 17.3, "Ga": 12.2}}, "structure": {"cell": {"a": 4.416, "b": 6.017, "c": 6.858, "beta": 105.77}, "sites": [["Mn", "2m", 0.1441, 0, 0.341], ["Pd", "2i", 0, 0.2568, 0], ["Pd", "4o", 0.3694, 0.2567, 0.679], ["Ga", "1d", 0.5, 0, 0], ["Ga", "1e", 0.5, 0.5, 0], ["Ga", "2n", 0.1444, 0.5, 0.3417]], "relaxed_in": "r²SCAN", "starting_structure": "a calculated one from the Alexandria database"}, "ground_state": {"method": "r²SCAN", "program": "our DFT code", "energy_above_hull_meV_per_atom": 45, "magnetic_order": "antiferromagnetic"}, "run_times": {"this_property": ["Our DFT code, r²SCAN single point with Bader charges (24 atoms, 270 k-points, spin-polarised): 2.2 min on 16 vCPUs (Intel Xeon)."]}}